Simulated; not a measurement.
{"formula": "Sc2RhAu6", "space_group": "C2/m", "property": "Bader charges", "method": {"name": "r²SCAN, with Bader's analysis of the density", "program": "our DFT code", "known_error": "In our tests on over 100 crystals, our DFT code's and VASP's mean charges of an element differed by 0.01 e in the median, and by about 0.3 e at most, in perchlorates, where our DFT code's match a calculation with all the electrons."}, "notes": ["Sites are numbered by element in the order of the structure's list, and are given only where an element's atoms differ by 0.05 e or more.", "A Bader charge is not an oxidation state: in a salt it's usually smaller, and in an alloy it also counts how the atoms share the space.", "Our own script averages the atoms' charges, and gives any maximum of the density on a bond between two like atoms of a non-metal or metalloid to those atoms.", "Electrons between the atoms, as in an electride, count as an atom's unless the density has a maximum there.", "The values leave out spin–orbit coupling."], "structure": {"cell": {"a": 12.934, "b": 3.881, "c": 6.68, "beta": 110.86}, "sites": [["Sc", "4i", 0.4439, 0, 0.6958], ["Rh", "2a", 0, 0, 0], ["Au", "4i", 0.1031, 0, 0.664], ["Au", "4i", 0.2235, 0, 0.3365], ["Au", "4i", 0.3349, 0, 0.9961]], "relaxed_in": "r²SCAN", "starting_structure": "a calculated one from the Alexandria database"}, "values": {"mean_charges_e": {"Sc": 1.69, "Rh": -0.49, "Au": -0.48}, "charges_of_unlike_sites_e": {"Au1": -0.62, "Au2": -0.45, "Au3": -0.37}, "mean_basin_volumes_Å3": {"Sc": 10.0, "Rh": 17.7, "Au": 19.8}}, "ground_state": {"method": "r²SCAN", "program": "our DFT code", "energy_above_hull_meV_per_atom": 45, "magnetic_order": "none"}, "run_times": {"this_property": ["Our DFT code, r²SCAN single point with Bader charges (9 atoms, 648 k-points): 16 s on 16 vCPUs (AMD EPYC)."]}}